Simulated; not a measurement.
{"formula": "Y2RuPd", "space_group": "Fm-3m", "property": "relaxed structure and formation energy", "method": {"name": "r²SCAN", "program": "dft", "known_error": "On alloys and other crystals with few anions or none in our tests, it missed measured formation enthalpies by 0.05 eV per atom and volumes by 1.5% on average. Its competing phases and elements may have used any of our builds. Put on one zero, their energies agreed within 0.13 meV per atom in nine of ten, but about one magnetic run in fifty ended in another state."}, "notes": ["A learned potential took the relaxation's first steps, and DFT finished it. No distortion of lower symmetry was looked for, except any that an order of spins or orbitals brings, so the crystal may be unstable against one.", "The hull is built from a list of measured and predicted phases of these elements, in the same method. Most of those were relaxed by a learned potential and then loosely by DFT, which in a few left the potential's cell as it was.", "In our tests the cohesive energies of 22 transition metals missed by 0.4 eV per atom on average, and a compound carries its elements' errors in proportion.", "The states at the Fermi level are averaged over about 0.1 eV.", "The formation energy is relative to hcp Y (ferromagnetic in r²SCAN, unlike the real metal; the moments lower that metal by about 40 meV per Y atom), hcp Ru and fcc Pd (ferromagnetic in r²SCAN, unlike the real metal; the moments lower that metal by about 10 meV per Pd atom).", "The relaxed crystal is itself among the listed phases, one from the Materials Project."], "caution": "Some of these results are doubtful; see the notes after them.", "values": {"formation_energy_eV_per_atom": -0.623, "energy_above_hull_meV_per_atom": 42, "cohesive_energy_eV_per_atom": 5.28, "band_gap_eV": 0.0, "states_at_fermi_level_per_eV_per_atom": 0.4, "unenhanced_sommerfeld_coefficient_mJ_per_K2_per_mol_of_atoms": 0.95, "density_g_per_cm3": 7.86, "volume_Å3_per_atom": 20.36, "magnetic_order": "none", "dimensions_of_bonding": 3, "is_polar": false, "nearest_neighbours_Å": {"Y–Pd": 2.98, "Y–Ru": 2.98}, "neighbours": {"Y": "4 Pd at 2.98 Å, 4 Ru at 2.98 Å and 6 Y at 3.44 Å", "Ru": "8 Y at 2.98 Å and 6 Pd at 3.44 Å", "Pd": "8 Y at 2.98 Å and 6 Ru at 3.44 Å"}, "lowest_mixture_of_other_formulas": [{"formula": "Y3Ru2Pd", "space_group": "P4/mmm", "share_of_atoms": 0.75, "formation_energy_eV_per_atom": -0.55, "structure_is_from": "OQMD"}, {"formula": "YPd", "space_group": "Cmcm", "share_of_atoms": 0.25, "formation_energy_eV_per_atom": -0.921, "structure_is_from": "the Materials Project"}], "energy_above_that_mixture_meV_per_atom": 19}, "structure": {"cell": {"a": 6.88}, "sites": [["Y", "8c", 0.25, 0.25, 0.25], ["Ru", "4a", 0, 0, 0], ["Pd", "4b", 0.5, 0.5, 0.5]], "relaxed_in": "r²SCAN", "before_relaxation": {"source": "a calculated one from the Open Quantum Materials Database", "space_group": "Fm-3m", "cell": {"a": 6.911}, "sites": [["Y", "8c", 0.25, 0.25, 0.25], ["Ru", "4a", 0, 0, 0], ["Pd", "4b", 0.5, 0.5, 0.5]]}}, "notes_on_the_results": {"notes": ["The crystal lies 42 meV per atom above another structure of this formula, one from OQMD in space group P4/mmm. That structure has a formation energy of −0.666 eV per atom and 20.4 Å³ per atom, and is listed with 4 atoms in its primitive cell. On its own mesh of k-points, that structure's gap is zero in r²SCAN.", "No lower state came from starting with parallel or opposed spins."]}, "run_times": {"relaxation_and_ground_state": ["The learned potential PET-MAD, first guess at the structure, which DFT may not use (4 atoms): 14 s on 4 vCPUs (AMD EPYC).", "r²SCAN single point, 9 runs: from 3 s (4 atoms, 432 k-points, light settings) to 9 s (8 atoms, 216 k-points, spin-polarised, light settings) on 4 vCPUs, summing to 50 s.", "r²SCAN relaxation, 2 runs (4 atoms, 4 steps): 8 s (8×8×8 k-mesh) and 17 s (14×14×14 k-mesh) on 4 vCPUs (Intel Xeon).", "r²SCAN single point with band energies (4 atoms, 8×8×8 k-mesh, bands at 108 k-points): 4 s on 4 vCPUs (AMD EPYC).", "Together these used 6.2 vCPU-minutes."]}}